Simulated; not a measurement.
{"material": "amorphous ZrO₂", "defect": "W in place of Zr", "method": "These results are calculated by density functional theory, in the hybrid HSE06 unless a key names another functional. The film is modelled by 6 periodic cells, with no surface, which were chosen from 12 for a low energy and a wide gap. First the learned potential PET-MAD-S 1.6 quenched them from the melt at about 70 K/ps, with springs to keep hot anions from pairing. r²SCAN then aged each by keeping whichever of over 100 local disturbances lowered it, and r²SCAN+rVV10 relaxed it to zero stress. Plain r²SCAN then relaxed its atoms once more. Each site is a random Zr atom of a cell. The film only relaxes about the defect, and isn't melted or annealed with it, so an impurity that was there during growth may be bonded otherwise. Our plane-wave PAW DFT code relaxed each charge at fixed volume and spin, first in r²SCAN (500 eV) from distorted starts and from the neighbouring charges' structures, and then in HSE06 (450 eV) from the best of those, at Γ. Spin–orbit coupling and zero-point motion are left out. Charged cells have Kumagai and Oba's correction, and vertical levels that of Gake et al., both in our own code, with the film's dielectric constants from perturbation theory in r²SCAN, at Γ in one to three of its cells.", "known_error": "In our tests, mostly on vacancies, H and main-group guests in oxides and nitrides, a site's thermodynamic level in HSE06 moved by 0.05 eV in VASP at the same structures (root mean square), by 0.2 in a cell four times as large, and by 0.2 with 60% more starts, which moved a mean of six sites by 0.1. Most hardly moved, and a few by 1 eV or more. Those starts moved HSE06's vertical levels by 0.4 eV, and formation energies in both HSE06 and r²SCAN by 0.2, apart from two sites in Si₃N₄. Where we compared them, HSE06's gaps of such cells lay from about 1.5 eV under measured ones (SiO₂ and AlN) to about 1 over (Nb₂O₅), so whether a level near an edge is in a real film's gap isn't settled.", "check_against_measurements": "In HSE06, eleven vertical levels in amorphous oxides were 0.9 eV from measured absorption, photoemission and detrapping energies (root mean square), which misses our bar of 0.6, though an absorption also has the attraction that these leave out. The error in a change was 1.2 eV, against 2.1 for predicting none. HSE06's thermodynamic levels in two silicate glasses failed against redox potentials in melts: under 80% of pairs were in order, and changes were worse than predicting none. A melt compensates each charge and these cells don't, and the errors follow the defect's charge, by about 1 eV for each unit.", "definitions": "A level is the Fermi level at which two relaxed charges are equal in energy, whatever barrier lies between them. A vertical level keeps the atoms of its first charge, and has no attraction between electron and hole. Each method's edges are its own highest filled and lowest empty levels of the same cell with nothing added. They can be tail states, and they and the film's own traps can lie on the miscoordinated atoms that a fast quench leaves. U is the level at which a charge gains an electron less that at which it loses one. It is given only at sites where every carrier is on or beside the defect, and the spin on the W changes in both steps with no bond between anions made or broken, so its mean needn't be the difference of the mean levels. A carrier counts as spread if under about half of it lies in a sphere of 15 atoms' volume. So small a cell can't hold a shallow, hydrogen-like state. A state with no unpaired electron is spin-restricted. Each method has its own state of each charge, which is the lowest that it found, except that one with a spread carrier has to be 0.7 eV lower to count, and one with a carrier trapped elsewhere 0.5 eV. Charges that weren't tried can be lower, as the film itself can trap further carriers. A bond is any contact within 0.45 Å of the covalent radii's sum that no third atom bridges at over 80°. Formation energies have the Fermi level at the method's own valence edge, and exchange atoms with bcc W and ω-Zr. They leave out what the glass itself gained, where undoing the defect shows a gain. If the W held all the change, its formal valence would be the charge plus 4. An atom's spin or share is that in its Voronoi cell.", "charges_tried": ["+2", "+1", "0", "−1"], "site": "4 of 6", "place_angstrom": [5.1, 5.24, 5.52], "bonds_of_the_Zr_that_was_there_in_r2scan": "O at 2.07, O at 2.11, O at 2.15, O at 2.16, O at 2.23, O at 2.34, O at 2.38, O at 2.39 Å", "the_host_cells_atoms_by_number_of_bonds_in_r2scan": {"O": {"2": 1, "3": 39, "4": 31, "5": 1}, "Zr": {"5": 1, "6": 10, "7": 18, "8": 6, "9": 1}}, "structure_before_relaxing_made_from_the_r2scan_host": {"lattice_angstrom": [[11.041, -0.107, 0.122], [-0.105, 10.782, 0.028], [0.122, 0.026, 10.953]], "positions_angstrom": {"O1": [5.51, 8.08, 8.32], "O2": [8.86, 9.59, 6.84], "O3": [7.61, 2.28, 3.08], "O4": [1.16, 2.98, 8.62], "O5": [11.15, 0.5, 3.02], "O6": [10.38, 8.75, 3.16], "O7": [1.52, 3.02, 2.98], "O8": [6.47, 6.99, 5.69], "O9": [3.62, 4.67, 4.07], "O10": [1.68, 5.75, 6.64], "O11": [10.13, 2.62, 3.97], "O12": [0.01, 10.02, 5.31], "O13": [8.97, 2.96, 6.81], "O14": [3.44, 6.19, 1.74], "O15": [5.95, 10.81, 1.0], "O16": [10.96, 1.45, 0.61], "O17": [1.36, 7.7, 2.43], "O18": [6.65, 10.37, 7.87], "O19": [3.98, 9.47, 10.57], "O20": [6.3, 4.5, 7.44], "O21": [0.98, 7.93, 10.6], "O22": [0.72, 5.46, 1.34], "O23": [4.55, 5.43, 10.55], "O24": [4.47, 9.23, 6.11], "O25": [5.47, 8.26, 1.84], "O26": [9.02, 11.32, 9.09], "O27": [6.74, 1.75, 6.03], "O28": [7.2, 5.17, 1.77], "O29": [3.93, 6.95, 5.13], "O30": [5.68, 6.32, 3.46], "O31": [2.52, 0.99, 10.52], "O32": [7.64, -1.32, 10.39], "O33": [5.76, 2.84, 0.75], "O34": [9.82, 8.29, 8.94], "O35": [1.56, 7.88, 5.03], "O36": [2.75, 9.08, 8.3], "O37": [1.91, 10.08, 1.52], "O38": [4.08, 3.5, 6.29], "O39": [7.22, 4.72, 9.86], "O40": [0.88, 5.55, 4.19], "O41": [8.94, 8.22, 0.98], "O42": [7.56, 8.13, 3.37], "O43": [6.88, 9.59, 5.28], "O44": [6.84, 4.45, 4.73], "O45": [9.06, 0.79, 5.12], "O46": [0.67, 7.89, 7.31], "O47": [8.34, 10.53, 2.71], "O48": [5.5, -0.41, 3.36], "O49": [9.83, 6.15, 10.54], "O50": [5.21, 0.97, 9.47], "O51": [3.99, 3.34, 8.91], "O52": [4.86, 1.91, 4.15], "O53": [9.47, 3.35, 9.7], "O54": [9.57, 6.08, 2.7], "O55": [1.84, 5.56, 9.3], "O56": [7.26, 2.23, 8.6], "O57": [9.19, 7.46, 5.36], "O58": [6.47, 7.07, 10.67], "O59": [8.13, 1.59, 0.54], "O60": [2.18, 0.72, 4.27], "O61": [10.13, 5.5, 7.65], "O62": [3.83, 1.21, 1.72], "O63": [4.37, 0.84, 7.04], "O64": [9.39, 4.86, 4.84], "O65": [3.43, 8.74, 3.34], "O66": [2.5, 3.34, 0.59], "O67": [1.54, 2.87, 5.88], "O68": [10.7, 0.94, 7.19], "O69": [9.55, 3.51, 1.63], "O70": [7.68, 6.7, 8.24], "O71": [0.52, 10.59, 9.18], "O72": [4.08, 5.98, 7.49], "Zr73": [10.72, 9.62, 7.65], "Zr74": [2.8, 7.58, 6.77], "Zr75": [7.3, 9.25, 1.59], "Zr76": [3.0, 2.78, 4.47], "Zr77": [8.45, 4.33, 8.25], "Zr78": [0.15, 6.69, 9.0], "Zr79": [5.44, 2.51, 7.7], "Zr80": [7.26, 0.61, 10.04], "Zr81": [8.38, 7.53, 10.12], "Zr82": [1.66, 1.44, 1.62], "Zr83": [7.89, 3.7, 0.48], "Zr84": [10.78, 4.38, 3.03], "Zr85": [10.85, 1.71, 9.5], "Zr86": [5.32, 11.05, 5.41], "Zr87": [4.04, 9.83, 1.67], "Zr88": [5.87, 1.57, 2.38], "Zr89": [5.41, 8.26, 4.19], "Zr90": [10.85, 6.29, 5.84], "Zr91": [1.23, 9.45, 3.61], "Zr92": [1.96, 9.71, 10.28], "Zr93": [7.88, 6.15, 3.91], "Zr94": [2.4, 4.1, 7.58], "Zr95": [9.0, 9.47, 4.52], "Zr96": [2.4, 5.25, 0.23], "Zr97": [5.48, 6.19, 1.32], "Zr98": [2.59, 6.54, 3.58], "Zr99": [8.26, 3.01, 4.91], "Zr100": [0.26, 1.38, 5.06], "Zr101": [9.49, 1.45, 2.2], "Zr102": [7.15, 8.35, 7.05], "Zr103": [4.1, 2.28, 10.67], "Zr104": [10.69, 7.28, 1.55], "Zr105": [8.44, 0.9, 7.16], "Zr106": [4.62, 9.93, 8.41], "Zr107": [5.67, 6.0, 8.92], "W108": [5.1, 5.24, 5.52]}}, "gap_in_hse06_ev": 4.98, "gap_in_r2scan_ev": 3.82, "levels": [{"charges": "+2/+1", "above_valence_edge_in_hse06_ev": 2.94, "below_conduction_edge_in_hse06_ev": 2.04, "above_valence_edge_in_r2scan_ev": 2.3}, {"charges": "+1/0", "above_valence_edge_in_hse06_ev": 3.51, "below_conduction_edge_in_hse06_ev": 1.47, "above_valence_edge_in_r2scan_ev": 2.84}, {"charges": "0/−1", "above_valence_edge_in_hse06_ev": 4.07, "below_conduction_edge_in_hse06_ev": 0.91, "above_valence_edge_in_r2scan_ev": 3.34}], "vertical_levels": [{"from_charge": "+2", "to_charge": "+1", "above_valence_edge_in_hse06_ev": 4.06, "below_conduction_edge_in_hse06_ev": 0.92}, {"from_charge": "+1", "to_charge": "+2", "above_valence_edge_in_hse06_ev": 1.85, "below_conduction_edge_in_hse06_ev": 3.12}, {"from_charge": "+1", "to_charge": "0", "above_valence_edge_in_hse06_ev": 4.89, "below_conduction_edge_in_hse06_ev": 0.08}, {"from_charge": "0", "to_charge": "+1", "above_valence_edge_in_hse06_ev": 2.44, "below_conduction_edge_in_hse06_ev": 2.54}, {"from_charge": "−1", "to_charge": "0", "above_valence_edge_in_hse06_ev": 2.9, "below_conduction_edge_in_hse06_ev": 2.08}], "u_by_charge_in_hse06_ev": {"+1": 0.57, "0": 0.56}, "states_in_hse06": [{"charge": "+2", "unpaired_electrons": 0, "lowest_of_the_charges_tried_at_fermi_levels": "below 2.94 eV", "formation_energy_in_r2scan_ev": 1.61, "correction_included_in_hse06_ev": 0.3, "bonds_of_the_added_W": "O at 1.86, O at 1.90, O at 1.98, O at 2.00, O at 2.00, O at 2.12, O at 2.25, O at 2.72 Å", "unpaired_electrons_tried_in_either_method": [0], "starts": {"HSE06": 1, "r²SCAN": 6}, "largest_force_ev_per_angstrom": 0.021, "relaxed_positions_of_atoms_that_moved_over_0.15_angstrom": {"O20": [6.42, 4.46, 7.6], "O38": [4.26, 3.63, 6.2], "O39": [7.35, 4.79, 9.92], "O44": [6.56, 4.43, 4.88], "O64": [9.17, 4.8, 4.74], "O72": [4.32, 5.94, 7.19]}}, {"charge": "+1", "unpaired_electrons": 1, "carriers": "on or beside the defect", "lowest_of_the_charges_tried_at_fermi_levels": "above 2.94 eV and below 3.51 eV", "formation_energy_in_r2scan_ev": 3.91, "correction_included_in_hse06_ev": 0.08, "bonds_of_the_added_W": "O at 2.02, O at 2.02, O at 2.06, O at 2.09, O at 2.10, O at 2.18, O at 2.19, O at 2.30 Å", "atoms_with_most_spin": [{"atom": "W108", "spin": 0.75}], "other_minima": [{"uncorrected_energy_over_this_in_hse06_ev": 0.12, "unpaired_electrons": 1}], "unpaired_electrons_tried_in_either_method": [1], "starts": {"HSE06": 2, "r²SCAN": 9}, "largest_force_ev_per_angstrom": 0.037, "relaxed_positions_of_atoms_that_moved_over_0.15_angstrom": {"O9": [3.71, 4.73, 4.2], "O20": [6.23, 4.6, 7.32]}}, {"charge": "0", "unpaired_electrons": 2, "carriers": "on or beside the defect", "lowest_of_the_charges_tried_at_fermi_levels": "above 3.51 eV and below 4.07 eV", "formation_energy_in_r2scan_ev": 6.75, "bonds_of_the_added_W": "O at 2.07, O at 2.08, O at 2.09, O at 2.11, O at 2.16, O at 2.18, O at 2.21 Å", "atoms_with_most_spin": [{"atom": "W108", "spin": 1.51}], "unpaired_electrons_tried_in_either_method": [0, 2], "starts": {"HSE06": 1, "r²SCAN": 9}, "largest_force_ev_per_angstrom": 0.037, "relaxed_positions_of_atoms_that_moved_over_0.15_angstrom": {"O30": [5.69, 6.41, 3.31], "O44": [6.69, 4.42, 4.71], "Zr93": [7.75, 6.08, 3.8], "W108": [5.08, 5.22, 5.77]}}, {"charge": "−1", "unpaired_electrons": 3, "carriers": "on or beside the defect", "lowest_of_the_charges_tried_at_fermi_levels": "above 4.07 eV", "formation_energy_in_r2scan_ev": 10.09, "correction_included_in_hse06_ev": 0.06, "bonds_of_the_added_W": "O at 2.09, O at 2.11, O at 2.12, O at 2.14, O at 2.14, O at 2.15 Å", "atoms_with_most_spin": [{"atom": "W108", "spin": 2.17}, {"atom": "O20", "spin": 0.11, "from_the_added_atom_angstrom": 2.1, "bonds": "W at 2.09, Zr at 2.18, Zr at 2.22, Zr at 2.29 Å"}, {"atom": "O72", "spin": 0.1, "from_the_added_atom_angstrom": 2.1, "bonds": "W at 2.14, Zr at 2.17, Zr at 2.18, Zr at 2.50 Å"}], "other_minima": [{"uncorrected_energy_over_this_in_hse06_ev": 0.26, "unpaired_electrons": 1}], "unpaired_electrons_tried_in_either_method": [1, 3], "starts": {"HSE06": 2, "r²SCAN": 14}, "largest_force_ev_per_angstrom": 0.038, "relaxed_positions_of_atoms_that_moved_over_0.15_angstrom": {"O7": [1.38, 2.94, 3.01], "O9": [3.37, 4.6, 3.71], "O14": [3.45, 6.34, 1.67], "O29": [3.98, 6.81, 5.12], "O30": [5.79, 6.42, 3.35], "O44": [6.85, 4.55, 4.86], "O72": [4.03, 6.0, 7.64], "W108": [5.29, 5.37, 6.03]}}]}